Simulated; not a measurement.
{"formula": "CaAg6F8", "space_group": "R-3", "property": "pair of antisites", "of": {"defect": "Ag and Ca on each other's sites", "charge": 0}, "method": {"name": "r²SCAN supercell, relaxed in a fixed cell", "program": "dft", "known_error": "It wasn't checked against measurement; in our tests larger cells changed it by up to 0.52 eV, and may change it by more where the two atoms aren't neighbours or leave their sites."}, "notes": ["Only the neutral defect was calculated, though in a crystal with a gap a charged one may cost less.", "The remaining notes are on the crystal's structure and ground state.", "r²SCAN puts Cu's and Ag's filled d levels too high, so such a compound's gap is typically 1 to 2 eV too narrow, and can close."], "structure": {"cell": {"a": 9.761, "c": 7.941}, "sites": [["Ag", "18f", -0.006, 0.2221, 0.3642], ["Ca", "3a", 0, 0, 0], ["F", "6c", 0, 0, 0.3049], ["F", "18f", 0.0472, 0.8031, 0.1074]], "relaxed_in": "r²SCAN", "starting_structure": "a calculated one from the Alexandria database"}, "values": {"energy_to_exchange_two_nearby_atoms_eV": null}, "ground_state": {"method": "r²SCAN", "program": "dft", "energy_above_hull_meV_per_atom": 63, "magnetic_order": "none"}, "notes_on_the_results": {"notes": ["Its energy isn't settled. Of the 41 atoms over 5.0 Å away, it moves 26 by more than the 0.5 Å that is allowed. The largest such move is F's 1.36 Å, so the supercell may be too small for it, or the crystal unstable. The crystal itself has a lower form, into which the defect lets it relax. With both atoms back on their own sites, the supercell of 90 atoms relaxes to 16 meV per atom under the crystal, or 1.47 eV in all. There F has moved furthest, by 1.45 Å, and to within 0.1 Å the space group is P1. In a supercell of 90 atoms that repeats every 11.6 Å, the calculation gave 0.15 eV for the exchange of Ag–Ca (3.86 Å). The swap is set against the supercell relaxed without it, which lies 1.47 eV under the undistorted crystal. A lone swap's energy in this crystal may be very different, so nothing here counts as a value. A learned potential (PET-OMat) finds the crystal itself ready to distort, as DFT does, so DFT started from the undistorted crystal. Other minima weren't looked for, and one may be lower."]}, "run_times": {"this_property": ["The learned potential PET-OMat, relaxations of a supercell with an antisite pair (90 atoms, 2 defect positions): 99 s on 16 vCPUs (Intel Xeon).", "r²SCAN relaxation in a fixed cell, 3 runs (90 atoms, 8 k-points): from 3.0 min (18 steps) to 4.1 min (21 steps) on 16 vCPUs, summing to 11 min.", "r²SCAN single point, 6 runs (90 atoms): from 62 s (8 k-points, spin-polarised) to 2.3 min (3×3×3 k-mesh) on 16 vCPUs, summing to 8.8 min.", "r²SCAN single point, 2 runs (15 atoms): 9 s (48 k-points) and 21 s (162 k-points) on 4 vCPUs (AMD EPYC).", "Together these used 5.6 vCPU-hours.", "Its runs, timed or not, include those on the perfect crystal."]}}